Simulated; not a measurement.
{"formula": "Sr4MgZn2", "space_group": "R-3m", "property": "relaxed structure and formation energy", "method": {"name": "r²SCAN", "program": "dft", "known_error": "On alloys and other crystals with few anions or none in our tests, it missed measured formation enthalpies by 0.05 eV per atom and volumes by 1.5% on average. Its competing phases and elements may have used any of our builds. Put on one zero, their energies agreed within 0.13 meV per atom in nine of ten, but about one magnetic run in fifty ended in another state."}, "notes": ["A learned potential took the relaxation's first steps, and DFT finished it. No distortion of lower symmetry was looked for, except any that an order of spins or orbitals brings, so the crystal may be unstable against one.", "The states at the Fermi level are averaged over about 0.1 eV.", "A label such as Sr1 counts that element's sites, in the structure's order."], "values": {"formation_energy_eV_per_atom": null, "cohesive_energy_eV_per_atom": 1.75, "band_gap_eV": 0.0, "states_at_fermi_level_per_eV_per_atom": 0.66, "unenhanced_sommerfeld_coefficient_mJ_per_K2_per_mol_of_atoms": 1.55, "density_g_per_cm3": 3.36, "volume_Å3_per_atom": 35.68, "magnetic_order": "antiferromagnetic", "kind_of_order_is_decided_in_this_method": true, "net_moment_μB_per_formula_unit": 0.0, "dimensions_of_bonding": 3, "is_polar": false, "nearest_neighbours_Å": {"Sr–Zn": 3.37, "Sr–Mg": 3.47}, "neighbours": {"Sr1": "4 Zn (1 at 3.43 and 3 at 3.54 Å), 1 Mg at 3.47 Å and 6 Sr (3 at 3.87 and 3 at 3.94 Å)", "Sr2": "4 Zn (3 at 3.37 and 1 at 3.38 Å), 3 Mg at 3.50 Å and 3 Sr at 3.94 Å", "Mg": "8 Sr (2 at 3.47 and 6 at 3.50 Å)", "Zn": "8 Sr at 3.37 to 3.54 Å"}, "shortest_distances_of_other_pairs_Å": {"Mg–Zn": 3.89}, "energy_above_hull_meV_per_atom": null}, "structure": {"cell": {"a": 5.655, "c": 27.054}, "sites": [["Sr", "6c", 0, 0, 0.1283], ["Sr", "6c", 0, 0, 0.3802], ["Mg", "3a", 0, 0, 0], ["Zn", "6c", 0, 0, 0.2552]], "relaxed_in": "r²SCAN", "before_relaxation": {"source": "a calculated one from the Alexandria database", "space_group": "R-3m", "cell": {"a": 5.674, "c": 27.193}, "sites": [["Sr", "6c", 0, 0, 0.128], ["Sr", "6c", 0, 0, 0.3796], ["Mg", "3a", 0, 0, 0], ["Zn", "6c", 0, 0, 0.254]]}}, "notes_on_the_results": {"notes": ["The energy above the hull has no value, since the competing phases weren't searched for spins that no one atom holds, which could lower them too. Nor were the elements, so the formation energy, which such spins could change by much of its size, has no value either.", "The spin density's absolute value adds up to 1.45 μB per formula unit, and the moments within atomic spheres, without their signs, to 0.41. Before it's relaxed, this state lies 2.3 meV per atom below the one without spin, and 2.6 on a finer k-mesh. DFT often gives a metal weak moments that the real one lacks, so this one's may not be real.", "The lowest ferrimagnetic state lies 1.8 meV per atom above this one, with the full k-points and before either is relaxed."]}, "run_times": {"relaxation_and_ground_state": ["The learned potential PET-MAD, first guess at the structure, which DFT may not use (7 atoms): 12 s on 4 vCPUs (AMD EPYC).", "r²SCAN single point, 3 runs (7 atoms): from 10 s (196 k-points, light settings) to 22 s (196 k-points, spin-polarised, light settings) on 4 vCPUs (AMD EPYC), summing to 44 s.", "r²SCAN relaxation, 3 runs (7 atoms): from 13 s to 18 s (both of those: 196 k-points, spin-polarised, 6 steps) on 16 vCPUs (AMD EPYC), summing to 45 s.", "r²SCAN single point, 21 runs: from 15 s (7 atoms, 128 k-points, light settings) to 3.4 min (14 atoms, 64 k-points, spin-polarised, light settings) on 4 vCPUs (Intel Xeon), summing to 28 min.", "r²SCAN single point (7 atoms, 392 k-points, spin-polarised): 1.9 min on 4 vCPUs (Intel Xeon).", "r²SCAN single point (7 atoms, 392 k-points, spin-polarised): 3.3 min on 16 vCPUs (Intel Xeon).", "r²SCAN relaxation (14 atoms, 196 k-points, spin-polarised, 4 steps): 4.2 min on 4 vCPUs (Intel Xeon).", "r²SCAN single point with band energies (14 atoms, 196 k-points, bands at 59 k-points, spin-polarised): 2.1 min on 4 vCPUs (Intel Xeon).", "Together these used 3.6 vCPU-hours."]}}